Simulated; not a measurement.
{"formula": "Sr4Fe3O10", "space_group": "I4/mmm", "property": "Bader charges", "method": {"name": "r²SCAN+U (U = 2.5 eV on Fe), with Bader's analysis of the density", "program": "our DFT code", "known_error": "In our tests on over 100 crystals, our DFT code's and VASP's mean charges of an element differed by 0.01 e in the median, and by about 0.3 e at most, in perchlorates, where our DFT code's match a calculation with all the electrons."}, "notes": ["Sites are numbered by element in the order of the structure's list, and are given only where an element's atoms differ by 0.05 e or more.", "A Bader charge is not an oxidation state: in a salt it's usually smaller, and in an alloy it also counts how the atoms share the space.", "Our own script averages the atoms' charges, and gives any maximum of the density on a bond between two like atoms of a non-metal or metalloid to those atoms.", "Electrons between the atoms, as in an electride, count as an atom's unless the density has a maximum there.", "The remaining notes are on the crystal's structure and ground state.", "r²SCAN+U can choose the wrong magnetic order, or give one to a crystal that really has none."], "caution": "The crystal's structure or ground state is in some doubt; see the notes after the results.", "values": {"mean_charges_e": {"Sr": 1.61, "Fe": 1.96, "O": -1.23}, "charges_of_unlike_sites_e": {"O1": -1.22, "O2": -1.2, "O3": -1.31, "O4": -1.22}, "mean_basin_volumes_Å3": {"Sr": 15.5, "Fe": 6.7, "O": 12.4}}, "structure": {"cell": {"a": 3.854, "c": 27.803}, "sites": [["Sr", "4e", 0, 0, 0.2985], ["Sr", "4e", 0, 0, 0.4315], ["Fe", "2a", 0, 0, 0], ["Fe", "4e", 0, 0, 0.1395], ["O", "4c", 0, 0.5, 0], ["O", "4e", 0, 0, 0.0704], ["O", "4e", 0, 0, 0.2086], ["O", "8g", 0, 0.5, 0.1386]], "relaxed_in": "r²SCAN+U (U = 2.5 eV on Fe)", "starting_structure": "a calculated one from the Alexandria database"}, "ground_state": {"method": "r²SCAN+U", "program": "our DFT code", "energy_above_hull_meV_per_atom": 0, "magnetic_order": "ferromagnetic", "kind_of_order_is_decided_in_this_method": false}, "notes_on_the_results": {"notes": ["The remaining notes are on the crystal's structure and ground state.", "The magnetic order is undecided, since the lowest states are too close to rank with confidence.", "The Fe ions lie on a symmetry axis and, by a rough count from the net moment, may have their d level partly filled, and no run started from a Jahn–Teller distortion that alternates from ion to ion. So r²SCAN+U could have missed a gap that needs such a distortion, or an order of the orbitals or charges.", "The crystal comes out as a metal with its U, which suits insulators: a U favours moments, and an order of charges or orbitals that would open a gap can be missed."]}, "run_times": {"this_property": ["Our DFT code, r²SCAN+U single point with Bader charges (17 atoms, 484 k-points, spin-polarised): 34 s on 16 vCPUs (AMD EPYC)."]}}